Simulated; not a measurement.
{"formula": "Ba2SrIn2O6", "space_group": "I4/mmm", "property": "phonon spectrum", "method": {"name": "harmonic phonons by finite displacements in r²SCAN", "program": "The DFT code for the forces and phonopy 4.13 for the interpolation, with our own scripts for the force constants and sums", "known_error": "In our tests of r²SCAN on insulators without moments, the highest optical frequency at Γ, without any longitudinal shift, was typically 1.3% from the measured one (91 crystals) and the entropy at 298 K 1.2% (62), with nine in ten within about 6 and 4%, but one soft polar mode was 30% too low."}, "notes": ["The force constants are from frozen waves at 4 distinct wavevectors, on a superlattice that is at least 8 Å across.", "The LO–TO splitting is from Born charges and ε∞ found by perturbation theory with r²SCAN.", "The optical frequencies at Γ are without the shift of the longitudinal modes.", "On a superlattice under 10 Å across the displacements may be off by 5% or more, since it has few of the long waves on which they rest.", "The sums over the modes are given whether or not the crystal survives to each temperature, and leave out anharmonicity and thermal expansion.", "An instability between the calculated wavevectors could be missed, as could a weak one to a uniform strain.", "The Debye temperature is that of a Debye spectrum with the same mean frequency, and can lie far from the usual one, which rests on the sound waves.", "The dispersion's lines are in the reciprocal axes of the conventional cell, and run from Γ up to the wave that doubles the primitive cell. A point with * is interpolated, which is least sure for the lowest branches, and can make a real mode imaginary. At ζ = 0 the longitudinal modes have their shift for that direction. On a superlattice under 10 Å across, a low mode with * can be off by half or more, as one was in our test of HfVGe.", "Wavevectors q are in the reciprocal axes of the conventional cell.", "The remaining notes are on the crystal's structure and ground state.", "The gap of an oxide of Zn, Cd, In or tetravalent Sn in r²SCAN is often half the real one."], "structure": {"cell": {"a": 4.164, "c": 21.046}, "sites": [["Ba", "4e", 0, 0, 0.1814], ["Sr", "2a", 0, 0, 0], ["In", "4e", 0, 0, 0.4033], ["O", "4e", 0, 0, 0.3038], ["O", "8g", 0, 0.5, 0.0775]], "relaxed_in": "r²SCAN", "starting_structure": "a calculated one, made by putting other elements into a structure from the Materials Project or the Crystallography Open Database and relaxing it with the learned potential PET-OMat"}, "values": {"has_imaginary_modes": false, "highest_frequency_cm-1": 669, "optical_frequencies_at_gamma_cm-1": [61, 61, 84, 84, 103, 103, 121, 128, 134, 134, 139, 139, 163, 163, 173, 180, 180, 234, 245, 245, 256, 256, 270, 380, 546, 553, 563, 563, 567, 567], "highest_longitudinal_frequency_at_gamma_cm-1": 635, "frequencies_at_zone_boundary_cm-1": {"q = (0, 0, 1)": [38, 38, 39, 39, 71, 86, 86, 86, 102, 102, 137, 137, 142, 142, 158, 158, 164, 182, 182, 183, 234, 245, 245, 256, 256, 380, 384, 546, 563, 563, 567, 567, 607], "q = (1/2, 0, 1/2)": [60, 73, 73, 83, 84, 92, 97, 119, 122, 126, 130, 141, 163, 166, 173, 196, 196, 228, 228, 244, 266, 269, 277, 277, 323, 331, 375, 504, 505, 563, 570, 613, 625], "q = (1/2, 1/2, 0)": [76, 77, 80, 85, 85, 92, 99, 101, 111, 132, 134, 135, 140, 141, 154, 160, 166, 234, 243, 248, 249, 255, 260, 290, 290, 350, 359, 360, 402, 501, 502, 661, 666]}, "dispersion_cm-1": {"(ζ, 0, 0)": {"ζ = 0": [0, 0, 0, 61, 61, 84, 94, 103, 103, 121, 128, 134, 139, 139, 154, 163, 173, 180, 180, 181, 234, 245, 256, 256, 270, 358, 379, 546, 553, 563, 563, 567, 635], "ζ = 1/2*": [61, 73, 73, 84, 85, 87, 99, 119, 122, 126, 132, 140, 162, 164, 176, 195, 196, 228, 228, 244, 265, 273, 274, 277, 324, 331, 375, 504, 505, 563, 570, 613, 625], "ζ = 1": [38, 38, 39, 39, 71, 86, 86, 86, 102, 102, 137, 137, 142, 142, 158, 158, 164, 182, 182, 183, 234, 245, 245, 256, 256, 380, 384, 546, 563, 563, 567, 567, 607]}, "(ζ, ζ, 0)": {"ζ = 0": [0, 0, 0, 61, 61, 84, 94, 103, 103, 121, 128, 134, 139, 139, 154, 163, 173, 180, 180, 181, 234, 245, 256, 256, 270, 358, 379, 546, 553, 563, 563, 567, 635], "ζ = 1/4*": [60, 69, 77, 80, 80, 96, 100, 104, 107, 130, 139, 149, 155, 161, 167, 183, 193, 209, 218, 223, 236, 237, 261, 270, 331, 333, 385, 491, 494, 511, 515, 642, 665], "ζ = 1/2": [76, 77, 80, 85, 85, 92, 99, 101, 111, 132, 134, 135, 140, 141, 154, 160, 166, 234, 243, 248, 249, 255, 260, 290, 290, 350, 359, 360, 402, 501, 502, 661, 666]}, "(0, 0, ζ)": {"ζ = 0": [0, 0, 0, 61, 61, 84, 84, 103, 103, 128, 134, 134, 139, 139, 152, 163, 163, 180, 180, 180, 234, 245, 245, 256, 256, 379, 386, 546, 563, 563, 567, 567, 607], "ζ = 1/2*": [20, 20, 40, 54, 54, 85, 85, 103, 103, 111, 137, 138, 138, 138, 160, 161, 161, 181, 181, 181, 234, 245, 245, 256, 256, 380, 385, 546, 563, 563, 567, 567, 607], "ζ = 1": [38, 38, 39, 39, 71, 86, 86, 86, 102, 102, 137, 137, 142, 142, 158, 158, 164, 182, 182, 183, 234, 245, 245, 256, 256, 380, 384, 546, 563, 563, 567, 567, 607]}}, "density_of_states": {"bin_width_cm-1": 40, "percent_of_modes": [1, 10, 17, 14, 11, 9, 10, 4, 3, 4, 1, 1, 6, 4, 2, 2, 3]}, "mean_frequency_cm-1": 244, "mean_frequency_by_element_cm-1": {"Ba": 97, "Sr": 140, "In": 182, "O": 331}, "debye_temperature_of_the_mean_frequency_K": 468, "widest_gap_cm-1": 0, "zero_point_energy_meV_per_atom": 45.4, "vibrational_free_energy_meV_per_atom": {"50 K": 45, "100 K": 42, "200 K": 26, "298 K": 1, "600 K": -116, "1000 K": -328}, "vibrational_entropy_J_per_K_mol_atoms": {"50 K": 2.9, "100 K": 9.3, "200 K": 20.4, "298 K": 28.5, "600 K": 44.6, "1000 K": 57.0}, "isochoric_heat_capacity_J_per_K_mol_atoms": {"50 K": 6.0, "100 K": 12.7, "200 K": 19.0, "298 K": 21.6, "600 K": 24.0, "1000 K": 24.6}, "isochoric_specific_heat_at_298_K_J_per_g_K": 0.345, "mean_on_site_force_constant_N_per_m": {"Ba": 92, "Sr": 112, "In": 297, "O": 131}, "rms_displacement_along_one_axis_at_298_K_Å": {"Ba": 0.091, "Sr": 0.079, "In": 0.069, "O": 0.114}, "rms_displacement_along_one_axis_at_0_K_Å": {"Ba": 0.038, "Sr": 0.039, "In": 0.033, "O": 0.067}, "rms_displacement_by_axis_at_298_K_Å": {"Ba": {"c": 0.082, "perpendicular to c": 0.095}, "Sr": {"c": 0.08, "perpendicular to c": 0.078}, "In": {"c": 0.074, "perpendicular to c": 0.067}, "O": {"c": 0.124, "perpendicular to c": 0.109}}}, "ground_state": {"method": "r²SCAN", "program": "dft", "energy_above_hull_meV_per_atom": 0, "magnetic_order": "none"}, "notes_on_the_results": {"notes": ["The zone's boundary is listed only where a wave doubles the cell. The softest mode there has 66% of its kinetic energy on Ba and 26% on In, and moves the atoms mostly perpendicular to c. Ba moves furthest.", "The spectrum has no gap wider than 6 cm⁻¹."]}, "run_times": {"this_property": ["r²SCAN single point (11 atoms, 200 k-points): 15 s on 4 vCPUs (AMD EPYC).", "r²SCAN single point, 33 runs: from 10 s (11 atoms, 200 k-points) to 22 s (22 atoms, 100 k-points) on 16 vCPUs (AMD EPYC), summing to 8.8 min.", "r²SCAN DFPT permittivity and Born charges with their ground state (11 atoms, 100 k-points, further k-points of its own for the field's response): 15 s on 16 vCPUs (AMD EPYC).", "phonopy, phonon spectrum and thermal properties from given force constants (11 atoms): 3 s on 4 vCPUs (AMD EPYC).", "phonopy, phonon density of states from given force constants (11 atoms): 2 s on 4 vCPUs (AMD EPYC).", "phonopy, phonon dispersion from given force constants (11 atoms): 1 s on 4 vCPUs (AMD EPYC).", "Together these used 2.4 vCPU-hours."]}}